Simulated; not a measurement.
{"formula": "Ag3CuS2", "space_group": "I4_1/amd", "property": "the gap and the moments in a hybrid functional", "method": {"name": "a hybrid functional, starting from the crystal as relaxed in r²SCAN", "program": "dft", "settings": {"hybrid": "PBE0"}, "run_in": "PBE0", "as_run": ["The DFT code calculated the crystal as relaxed in r²SCAN, with no atom moved, in PBE0, which has 25% exact exchange at every range, with the rest of exchange and correlation from PBE."], "in_general": "Bands and any moments are made self-consistent in the hybrid from the ground state's magnetic order, with atoms held and without spin–orbit coupling. The less a crystal screens, the more exact exchange it needs. In our tests against 125 nonmagnetic solids' measured gaps, HSE06 was mostly nearer where PBE0 gave under 5 eV, which averaged 0.5 too wide. PBE0 was nearer above. Beyond 6.5 eV both fell short. The DFT code gives the levels and the moments, and our own scripts find the band edges among them."}, "notes": ["The DFT code calculated the crystal as relaxed in r²SCAN, with no atom moved, in PBE0, which has 25% exact exchange at every range, with the rest of exchange and correlation from PBE."], "values": {"band_gap_by_PBE0_in_eV": 1.6}, "structure": {"origin_choice": 2, "cell": {"a": 8.537, "c": 12.064}, "sites": [["Ag", "8c", 0, 0, 0], ["Ag", "16g", 0.3153, 0.5653, 0.875], ["Cu", "8e", 0, 0.25, 0.2245], ["S", "16h", 0, -0.0023, 0.2131]], "relaxed_in": "r²SCAN", "starting_structure": "a measured one from the Crystallography Open Database"}, "notes_on_the_results": {"notes": ["Band gap (PBE0): 1.60 eV, direct, at Γ. r²SCAN's own gap is 0.47 eV, and direct."]}, "run_times": {"this_calculation": ["PBE0 single point (24 atoms, 75 k-points): 3.4 min on 16 vCPUs (Intel Xeon).", "PBE0 single point with band energies (24 atoms, 75 k-points, bands at 4 k-points): 69 s on 32 vCPUs (AMD EPYC).", "Together these used 91 vCPU-minutes."]}}